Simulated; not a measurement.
{"formula": "Zr6VZn5", "space_group": "Cmmm", "property": "magnetic ground state among collinear orders", "method": {"name": "r²SCAN", "program": "dft", "known_error": "On metals of V to Ni other than oxides and halides in our tests, it told rightly whether a magnet has a net moment or is an antiferromagnet in 82 of 96, made strong magnets' net moments 14% too large on average, and gave moments to 13 of 22 that have no magnetic order. Its competing phases and elements may have used any of our builds. Put on one zero, their energies agreed within 0.13 meV per atom in nine of ten, but about one magnetic run in fifty ended in another state."}, "notes": ["The moments are spins alone, and a site's is that within a sphere whose radius is about 0.4 of its atom's shortest bond.", "A label such as Zr1 counts that element's sites, in the structure's order.", "Plain r²SCAN's moments in the antiferromagnetic metals that we tested were about right where the measured ones are large, but 1 to 2 μB too high where those are about 2 μB or less. Plain r²SCAN also gives moments, small or large, to many metals that have no magnetic order."], "caution": "Some of these results are doubtful; see the notes after them.", "structure": {"cell": {"a": 4.724, "b": 14.16, "c": 6.655}, "sites": [["Zr", "4k", 0, 0, 0.2522], ["Zr", "8n", 0, 0.3322, 0.2487], ["V", "2b", 0.5, 0, 0], ["Zn", "2c", 0.5, 0, 0.5], ["Zn", "4i", 0, 0.1614, 0], ["Zn", "4j", 0, 0.1671, 0.5]], "relaxed_in": "r²SCAN", "starting_structure": "a calculated one from the Alexandria database"}, "values": {"magnetic_order": "antiferromagnetic", "kind_of_order_is_decided_in_this_method": false, "net_moment_μB_per_formula_unit": 0.0, "site_moments_μB": {"Zr1": [0.11, -0.11], "Zr2": [0.07, -0.07], "V": [2.19, -2.19]}, "list_of_orders": [{"order": "the ground state's order (spins opposed in none of the V–V pairs at 4.71 Å, all at 6.68 Å and all at 7.46 Å)", "energy_meV_per_magnetic_atom": -1.6}, {"order": "spins opposed in none of the V–V pairs at 4.71 Å, all at 6.68 Å and none at 7.46 Å", "energy_meV_per_magnetic_atom": -1.1}, {"order": "parallel spins", "energy_meV_per_magnetic_atom": 0}, {"order": "spins opposed in none of the V–V pairs at 4.71 Å, none at 6.68 Å and all at 7.46 Å", "energy_meV_per_magnetic_atom": 0.6}, {"order": "spins opposed in all of the V–V pairs at 4.71 Å, none at 6.68 Å and half at 7.46 Å", "energy_meV_per_magnetic_atom": 66}]}, "ground_state": {"method": "r²SCAN", "program": "dft", "energy_above_hull_meV_per_atom": 9}, "notes_on_the_results": {"notes": ["By their coarse meshes of k-points, the list's energies can be several meV off.", "The magnetic order is undecided, since the lowest states are too close to rank with confidence. One of them has a net moment of 2.5 μB per formula unit, and the values are for another. Spins are parallel out to 4.72 Å, and opposed in all of the V–V pairs at 6.65 Å and in all at 7.46 Å.", "This is the lowest state found from eight collinear starts. The list's distances and energies, per V, are from rougher runs with fewer k-points, on the structure relaxed from parallel spins. With the two compared states relaxed and with the full k-points, this state lies 1.7 meV per V below parallel spins. The list leaves out further states, from +23 up."]}}